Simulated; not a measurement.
{"formula": "ZrS2", "space_group": "R-3m", "property": "effective masses", "method": {"name": "r²SCAN+rVV10 without spin–orbit coupling or phonons, as the bare bands' conductivity masses, averaged over each edge's carriers at 300 K", "program": "The DFT code and BoltzTraP2 26.3.1", "known_error": "In our tests against HSE06 with spin–orbit coupling, r²SCAN's mean masses were 8% off for the electrons of 12 semiconductors and 13% off for the holes of nine, which were mostly too light."}, "notes": ["A carrier's mass is the harmonic mean over directions.", "The distance to the next band is the least at one k-point, among the states within 0.1 eV of the edge.", "Coordinates of k are in the reciprocal axes of the conventional cell.", "The remaining notes are on the crystal's structure and ground state.", "The gap in r²SCAN+rVV10 is typically 20 to 30% too narrow, by our tests."], "structure": {"cell": {"a": 3.676, "c": 35.553}, "sites": [["Zr", "6c", 0, 0, 0.0824], ["S", "6c", 0, 0, 0.2104], ["S", "6c", 0, 0, 0.3752]], "relaxed_in": "r²SCAN+rVV10", "starting_structure": "a calculated one from the Alexandria database"}, "values": {"electron_mass_mₑ": 0.64, "electron_masses_by_direction_mₑ": {"in the ab plane": 0.51, "along c": 1.3}, "electron_density_of_states_mass_mₑ": 1.8, "effective_density_of_conduction_states_at_300_K_per_cm3": 5.8e+19, "conduction_bottom_at": "zone-boundary point k = (0.5, 0, 0.5)", "distance_to_the_next_conduction_band_eV": 0.19, "hole_mass_mₑ": 0.88, "hole_masses_by_direction_mₑ": {"in the ab plane": 2.5, "along c": 0.39}, "hole_density_of_states_mass_mₑ": 3.1, "effective_density_of_valence_states_at_300_K_per_cm3": 1.4e+20, "valence_top_at": "near k = (0.06, 0.06, 0)", "distance_to_the_next_valence_band_eV": 0.07}, "ground_state": {"method": "r²SCAN+rVV10", "program": "dft", "energy_above_hull_meV_per_atom": 0, "magnetic_order": "none"}, "run_times": {"this_property": ["r²SCAN+rVV10 single point with band energies, 2 runs (6 atoms, 100 k-points): 6 s (bands at 1 k-point) and 7 s (bands at 49 k-points) on 4 vCPUs (AMD EPYC).", "r²SCAN+rVV10 single point with band energies, 5 runs (6 atoms, 100 k-points): from 6 s (bands at 251 k-points) to 9 s (bands at 320 k-points) on 16 vCPUs (AMD EPYC), summing to 38 s.", "BoltzTraP2, band interpolation and Boltzmann transport (6 atoms, 7 bands, 739 irreducible k-points): 29 s on 4 vCPUs (Intel Xeon).", "Together these used 13 vCPU-minutes."]}}